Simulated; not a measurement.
{"formula": "C12H14Cl2N2O8", "space_group": "P-1", "property": "band gap under pressure", "method": {"name": "r²SCAN+rVV10, from cells of slightly less and more volume with the shape and atoms relaxed, at 0 K", "program": "dft", "known_error": "In our tests of r²SCAN on nine mostly stiff crystals without moments, the gap's dE/d ln V was on average 1.0 eV from the measured one and its dE/dP 7 meV per GPa, though a soft crystal's error per GPa can be many times that."}, "notes": ["Its molecules, chains or layers are only weakly bound to one another, so the modulus, and any slope per GPa, is rough.", "The remaining notes are on the crystal's structure and ground state.", "In a crystal of molecules, the gap in r²SCAN+rVV10 was typically 35 to 45% narrower than by G₀W₀ in our tests."], "values": {"gap_slope_with_pressure_meV_per_GPa": null, "gap_slope_with_log_volume_eV": null, "least_direct_gap_slope_with_log_volume_eV": -1.1, "hydrostatic_bulk_modulus_GPa": 16.5}, "structure": {"cell": {"a": 6.059, "b": 6.519, "c": 9.696, "alpha": 98.15, "beta": 95.5, "gamma": 99.54}, "sites": [["C", "2i", 0.0437, 0.1175, 0.0255], ["C", "2i", 0.0532, 0.7483, 0.55], ["C", "2i", 0.1387, 0.1781, 0.4122], ["C", "2i", 0.1651, 0.1366, 0.2724], ["C", "2i", 0.1773, 0.7573, 0.7929], ["C", "2i", 0.2117, 0.7153, 0.6539], ["H", "2i", 0.0469, 0.7876, 0.0352], ["H", "2i", 0.0788, 0.7173, 0.4406], ["H", "2i", 0.2231, 0.1585, 0.018], ["H", "2i", 0.2673, 0.1525, 0.4901], ["H", "2i", 0.2927, 0.7338, 0.8791], ["H", "2i", 0.3068, 0.0753, 0.2341], ["H", "2i", 0.3608, 0.6543, 0.6284], ["O", "2i", 0.2392, 0.2683, 0.7588], ["O", "2i", 0.4194, 0.4914, 0.1589], ["O", "2i", 0.4268, 0.7768, 0.3412], ["O", "2i", 0.4639, 0.8404, 0.1093], ["N", "2i", 0.0087, 0.1691, 0.1734], ["Cl", "2i", 0.4819, 0.2912, 0.7872]], "relaxed_in": "r²SCAN+rVV10", "starting_structure": "a measured one from the Crystallography Open Database"}, "ground_state": {"method": "r²SCAN+rVV10", "program": "dft", "energy_above_hull_meV_per_atom": 636, "band_gap_eV": 3.6, "magnetic_order": "none"}, "notes_on_the_results": {"notes": ["With 2% less and more volume (steps of 0.02 in ln V), and the shape and atoms relaxed, the pressure changes by +0.35 and −0.31 GPa, which is a bulk modulus of 16.5 GPa. Each 1% of volume changes a by 0.24%, b by 0.52% and c by 0.26%, and the angles too.", "The r²SCAN+rVV10 gap changes by +21 meV when squeezed and by −31 meV when stretched. Those make no single slope, as the bottom of the conduction bands moves to another k-point when squeezed. The squeezed side alone gives a dE/d ln V of −1.04 eV and the stretched side −1.57, and neither counts as a result.", "The least direct gap changes by +21 meV when squeezed and by −23 meV when stretched, so its dE/d ln V is −1.10 eV and its dE/dP is 66.9 meV per GPa."]}, "run_times": {"this_property": ["r²SCAN+rVV10 relaxation in a fixed cell, 11 runs (38 atoms, 120 k-points): from 14 s (2 steps) to 2.7 min (7 steps) on 16 vCPUs, summing to 12 min.", "r²SCAN+rVV10 single point with band energies, 3 runs (38 atoms, 30 k-points): from 15 s (bands at 63 k-points) to 20 s (bands at 69 k-points) on 16 vCPUs, summing to 53 s.", "Together these used 3.5 vCPU-hours."]}}